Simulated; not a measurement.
{"material": "amorphous Sn₆₀Hf₂₄Ga₁₆ oxide", "family": "amorphous oxide semiconductors", "design": {"base": "Sn", "second": "Hf", "second_percent": 24, "third": "Ga", "third_percent": 16, "fourth": null, "fourth_percent": 0}, "nominal_atomic_percent": {"Ga": 5.48, "Hf": 8.22, "O": 65.75, "Sn": 20.55}, "method": "The learned potential PET-MAD-S 1.6 cooled 6 melts of about 101 atoms (starting temperature 3300 to 4300 K) at 73 to 95 K/ps, with its pressure corrected to DFT's, to 45% of their starting temperature, and then to 300 K in a few ps. r²SCAN+rVV10 then relaxed each glass's atoms and volume at 0 K. Springs kept the hot anions from pairing. So fast a quench leaves more disorder than a real glass has, and the composition may really crystallise or unmix. VASP then calculated the cells in r²SCAN+rVV10 at one k-point, without spin. A cell counts as relaxed if no force is over 0.15 eV/Å. A learned potential proposes how the ions follow a strain or a field, and directions in which it slides are pinned. That can leave one cell's modulus a fifth too high. The moduli are Voigt's averages, an upper bound. Neighbours are counted within 1.32 times the cation's usual distance to its three nearest anions, and their means are over the cations. The mean bond length averages each kind of bond's median. The formation energy is from the elements' crystals and molecules, whose runs had their own cutoff and k-meshes, with no correction. The electrons' responses are plain r²SCAN's. ε∞ is from our DFT code, by perturbation theory on a 3×3×3 mesh, with the cells as VASP had relaxed them. The ions' part of κ is VASP's, with Born charges from a finite field at one k-point. The spectrum is VASP's, of independent electrons on a 3×3×3 mesh, with the empty bands raised by HSE06's shift. Tauc's line is fitted where α is 30,000 to 200,000 per cm, and no gap is given where it ends well below the cells' lowest transitions. The index is at 633 nm, from our DFT code's ε∞, with that spectrum's dispersion.", "check_against_measurements": {"summary": "Against measurements on dense films and bulk glasses of oxides and oxynitrides, this method's mean error, and its root-mean-square error in a change, were: density 1% low and 5% (45 cases); Young's modulus 18% low and 21% (29 cases); index 1% high and 3% (34 cases); dielectric constant κ 3% low and 37% (76 cases); Tauc gap 13% low and 23% (31 cases, and 1 with no value). Over amorphous materials of all sorts, they were 1% high and 2% for 50 bond lengths, and 1% high and 13% for 53 coordination numbers. No formation energy or thermal conductivity was compared. Those cases had ε∞ from VASP's finite field at one k-point, so the index and κ with our DFT code's ε∞ haven't been compared with measurements.", "properties": {"density": {"bar": "met", "least_change_taken_as_resolved": "12%"}, "Young's modulus": {"bar": "missed, with an error in a change of 21% (23% among films), against a bar of 11% and 64% for predicting no change", "least_change_taken_as_resolved": "26%"}, "refractive index": {"bar": "missed, with an error in a change of 4.1% among films, against a bar of 3.5% and 19% for predicting no change", "least_change_taken_as_resolved": "7%"}, "dielectric constant κ": {"bar": "missed, with an error in a change of 37% (45% among films), against a bar of 15% and 90% for predicting no change", "least_change_taken_as_resolved": "57%"}, "mean bond length": {"bar": "missed, with an error in a change of 2.7% among films, against a bar of 2% and 22% for predicting no change", "least_change_taken_as_resolved": "4%"}, "mean coordination number": {"bar": "missed, with an error in a change of 13% (15% among films), against a bar of 10% and 69% for predicting no change", "least_change_taken_as_resolved": "17%"}}}, "density_g_per_cm3": {"mean": 7.117, "standard_error": 0.051, "cells": 6}, "youngs_modulus_gpa": {"mean": 136.092, "standard_error": 4.513, "cells": 6}, "refractive_index": {"mean": 2.086, "standard_error": 0.005, "cells": 4}, "static_dielectric_constant": {"mean": 14.764, "standard_error": 0.826, "cells": 4}, "mean_coordination": {"mean": 5.87, "standard_error": 0.059, "cells": 6}, "mean_bond_length_angstrom": {"mean": 2.063, "standard_error": 0.005, "cells": 6}, "formation_energy_ev_per_atom": {"mean": -2.248, "standard_error": 0.013, "cells": 6}, "reuss_lower_bound_on_youngs_modulus_gpa": 128.538, "neighbours": {"Ga": {"O": {"number": 4.676, "median_distance_angstrom": 1.907}}, "Hf": {"O": {"number": 6.633, "median_distance_angstrom": 2.134}}, "O": {"Ga": {"number": 0.401, "median_distance_angstrom": 1.907}, "Hf": {"number": 0.819, "median_distance_angstrom": 2.134}, "Sn": {"number": 1.841, "median_distance_angstrom": 2.065}}, "Sn": {"O": {"number": 5.895, "median_distance_angstrom": 2.065}}}, "notes_on_the_results": {"remarks": ["HSE06's highest filled and lowest empty levels at Γ, which may be a defect's, lie 3.15, 2.70, 3.15, 3.01 eV apart in the cells. It puts the six levels on each side of the gap 1.12 eV further apart, on average, than r²SCAN does.", "No Tauc gap is given, since the fitted line ends below the cells' lowest transitions.", "The cells' own indices are 2.090, 2.086, 2.095, 2.073, and those cells' mean density is 7.148 g/cm³."]}, "run_times": ["r²SCAN response to a field in our DFT code, 4 runs (97 to 102 atoms): 30 to 41 s each on one H100."]}